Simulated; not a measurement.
{"title": "First ligand exchange, on hydroxylated α-Al₂O₃(0001), with 15.3 bridging OH per nm²: GeMe₄ binds at O–H and loses Me as CH₄", "sort": "first ligand exchange", "process": "Steps of this sort occur in a precursor's half-cycle of atomic layer deposition. These molecules and this surface are one of many combinations that were calculated for comparison, and need not be a working process.", "equation": "O–H* + GeMe₄ → O–GeMe₃* + CH₄", "notation": "A star marks what is bound to the surface. Me is methyl.", "surface": "hydroxylated α-Al₂O₃(0001), with 15.3 bridging OH per nm²", "molecules": ["GeMe₄, tetramethylgermane", "CH₄, methane"], "series": [{"series": "on several surfaces: GeMe₄ binds at X–H and loses Me as CH₄", "what_changes": "the surface", "here": "hydroxylated α-Al₂O₃(0001), with 15.3 bridging OH per nm²"}, {"series": "on hydroxylated α-Al₂O₃(0001), with 15.3 bridging OH per nm²: MMe₄ binds at O–H and loses Me as CH₄", "what_changes": "the central atom M", "here": "Ge"}, {"series": "on hydroxylated α-Al₂O₃(0001), with 15.3 bridging OH per nm²: GeL₄ binds at O–H and loses L as HL", "what_changes": "the ligand L", "here": "Me"}], "method": {"slab": "The slab was cut from the bulk crystal, with 4 Al–O₃–Al layers, of which the lowest is held. Each outer Al was replaced by three H. Its back is bare and relaxed. The cell has r²SCAN+rVV10's own lattice constants. For this record DFT relaxed all but the 35 held atoms of the slab's 154 (Al₄₉H₂₁O₈₄), in a periodic cell of 12.58 by 12.58 Å at 120° (1.37 nm²) that is 25 Å high. Any DFT that went into making the slab beforehand, as for its lattice constants, was done in our DFT code, another plane-wave PAW code.", "dft": "Plane-wave PAW DFT in VASP 6.6.1, with a cutoff of 500 eV, the Γ point alone, Gaussian smearing of 0.01 eV and a dipole correction. Each gas is one molecule in a box, at the same cutoff. The PAW datasets are VASP's Al, C_GW_new, Ge_d, H_GW and O_GW_new, whose projectors are applied in real space on slabs. Structures were converged on r²SCAN+rVV10's own forces, to 0.03 eV/Å unless a doubt says otherwise, by our optimiser, in which a learned potential only chooses the next point. Each energy is then a single point from a fresh start, with its total moment held at a whole number. Where a closed shell on a slab had orbitals that polarise easily, or a narrow gap, a start with opposed moments was tried too, and a triplet if that won, if the gap was narrow or, in r²SCAN+rVV10, if one atom had filled and empty levels close together. A molecule with a small gap was tried at other total moments. Other methods began from r²SCAN+rVV10's moments, and on a slab kept an open shell's total. The lowest state is given, and that search can miss a lower one. The values in HSE06-D3(BJ), rev-vdW-DF2 and RPBE are such single points on r²SCAN+rVV10's structures, and not those methods' own minima or saddles. RPBE has no dispersion term, so can put a state that dispersion binds, as it does a large adsorbed molecule, far too high. Short launches in RPBE start each run, seed its spins, and print the charges of r²SCAN+rVV10's orbitals, which they then hold still. Their energies and forces, of which VASP can warn, aren't used.", "search": "Paths were searched with the potential PET-MAD (PET-MAD-S 1.6, learned from r²SCAN without spin), with D3(BJ) added. From 18 choices of reacting atoms it relaxed 224 poses with the bonds half made, tried to climb from 32 of them to saddles, and drove the bonds from 20 other starts, and found 19 paths, repeats included. The choices were of these sorts: at an OH bonded to two Al, with that group's own hydrogen; at an OH bonded to two Al, with the proton of a neighbour, an OH bonded to two Al. A second learned potential made 179 further searches for saddles and relaxed 200 poses of the adsorbed gas. The path that is given began as the second potential's proposal. 9 of the lowest paths were then tried in DFT. The record gives one that runs downhill from the gas if there is one, and otherwise the lowest, preferring those without side reactions. Each saddle has a negative curvature in DFT, and was followed down on both sides. A lower path, or another reaction altogether, may exist. Any barrier between the gas and the path's start wasn't searched for in DFT.", "zero_point_terms": "They are harmonic, from the vibrations of 15 atoms at and around the reacting bonds, with all the others held. Each is for r²SCAN+rVV10's own states, and needn't suit a method whose value is between others. None is given for a value whose free molecule isn't wholly among those atoms. DFT's are from central differences of 0.03 Å, which soften the turning of an X–H, so that a free H₂'s or HF's reads up to about 200i cm⁻¹. "}, "known_errors": ["This sort of step missed our check against measurements. Against 4 measured apparent activation energies, of silanes with silica's OH and of water with Al–CH₃, with zero-point terms added, r²SCAN+rVV10 was off by 0.27 eV on average (31% of their mean size), and too low in 2. On the same structures the error was 0.26 eV (30%) in HSE06-D3(BJ), 0.28 eV (33%) in rev-vdW-DF2, 0.48 eV (56%) in RPBE. Of 5 differences over 0.3 eV between those cases, r²SCAN+rVV10 had the right sign in 3, and was off by 0.45 eV (55%) on average. One reference was measured in supercritical CO₂, and one is our slope through two measured rates. No barrier of a metal precursor, or on a nitride, was checked. As a rough test of energies, one molecule's ligand exchanges in r²SCAN+rVV10 released this share of a whole cycle's measured heat, which includes the film's condensation: 72% for Al₂O₃. These checks, and any counts of repeated searches, are from calculations in our DFT code, another code. On our DFT code's structures for 81 cases, VASP's barriers and energies differed from that code's by a mean 0.016 eV in r²SCAN+rVV10 (1.4% of their mean size), by 0.009 eV or less in HSE06-D3(BJ) and RPBE (under 1%), and by 0.031 eV in rev-vdW-DF2 (3%). In the 38 quickest of 64 cases that were repeated whole, r²SCAN+rVV10's values differed by a median 0.013 eV (1%). But three of those searches ended with another path or site, and had values up to fourfold, or 1.5 eV, apart.", "In 97 random steps of this kind, searched with one potential, a second search with twice the tries found a path more than 0.1 eV lower, or one with no barrier, in 16, where barriers averaged 0.9 eV. Three slower ones hadn't ended, and neither search can find a mechanism that wasn't among its routes.", "In our DFT code, a finer k-mesh moved barriers and reaction energies by under 0.01 eV on average (under 1%), and by 0.17 eV at most.", "Energies are electronic ones, extrapolated to no smearing, with no zero-point, thermal or entropy terms and no spin–orbit coupling. They hold for this slab and coverage, and the slab's size wasn't varied for this case."], "reacting_bonds": {"site_and_mechanism": "at an OH bonded to two Al, with the proton of a neighbour, an OH bonded to two Al", "bonds_to_form": ["H135–C156", "Ge155–O128"], "bonds_to_break": ["O114–H135", "Ge155–C156"]}, "outcome": "One saddle was found on the path.", "values": [{"quantity": "barrier", "definition": "The energy of the saddle less that of the adsorbed complex. The path itself starts 0.13 eV above the latter, and no barrier between those two was calculated.", "eV": {"r²SCAN+rVV10": 2.49, "HSE06-D3(BJ)": 2.56, "rev-vdW-DF2": 2.45, "RPBE": 3.21}, "agreement": "The slab's 3 methods with dispersion span 0.11 eV, or 4% of r²SCAN+rVV10's value.", "zero_point_term_to_add_eV": {"r²SCAN+rVV10": -0.07}}, {"quantity": "saddle's energy from the gas", "definition": "The energy of the saddle less that of the reactants apart. It's negative where the saddle lies below the gas's level.", "eV": {"r²SCAN+rVV10": 2.03, "HSE06-D3(BJ)": 2.02, "rev-vdW-DF2": 2.05, "RPBE": 3.48}, "agreement": "The slab's 3 methods with dispersion agree on the sign, and span 0.03 eV, or 1% of r²SCAN+rVV10's value. RPBE, without dispersion, has the same sign as r²SCAN+rVV10."}, {"quantity": "reverse barrier", "definition": "The energy of the saddle less that of the path's end.", "eV": {"r²SCAN+rVV10": 1.55, "HSE06-D3(BJ)": 1.58, "rev-vdW-DF2": 1.57, "RPBE": 1.82}, "agreement": "The slab's 3 methods with dispersion span 0.03 eV, or 2% of r²SCAN+rVV10's value.", "zero_point_term_to_add_eV": {"r²SCAN+rVV10": -0.01}}, {"quantity": "largest rise", "definition": "Each method's own largest rise from one state to a later one, between the reactants and the products, among the states that it calculated. In r²SCAN+rVV10 it's from the adsorbed complex to the saddle.", "eV": {"r²SCAN+rVV10": 2.49, "HSE06-D3(BJ)": 2.56, "rev-vdW-DF2": 2.45, "RPBE": 3.48}, "agreement": "The slab's 3 methods with dispersion span 0.11 eV, or 4% of r²SCAN+rVV10's value.", "zero_point_term_to_add_eV": {"r²SCAN+rVV10": -0.07}}, {"quantity": "adsorption energy", "definition": "The energy of the adsorbed complex less that of the reactants apart. It's negative where the gas binds, before it reacts. Only places near the reacting sites were searched.", "eV": {"r²SCAN+rVV10": -0.46, "HSE06-D3(BJ)": -0.55, "rev-vdW-DF2": -0.4, "RPBE": 0.27}, "agreement": "The slab's 3 methods with dispersion agree on the sign, and span 0.15 eV, or 33% of r²SCAN+rVV10's value. RPBE, without dispersion, has the opposite sign to r²SCAN+rVV10."}, {"quantity": "reaction energy", "definition": "The energy of the products apart less that of the reactants apart. It's negative where the step releases energy. The surface after was relaxed from this path's end, and may not be in its lowest form.", "eV": {"r²SCAN+rVV10": 0.71, "HSE06-D3(BJ)": 0.68, "rev-vdW-DF2": 0.69, "RPBE": 1.53}, "agreement": "The slab's 3 methods with dispersion agree on the sign, and span 0.03 eV, or 4% of r²SCAN+rVV10's value. RPBE, without dispersion, has the same sign as r²SCAN+rVV10."}, {"quantity": "reaction energy to the lowest product found", "definition": "The same equation's energy, to the lowest product of a separate search over sites and conformers, which a learned potential proposed and DFT relaxed. No path to that product was calculated. This case's series take this value. Its route or site, before it relaxed: at an OH bonded to two Al, with the proton of a neighbour, an OH bonded to two Al. In it O114 is bonded to Ge155, Al110 and Al100; O124 is bonded to H135, Al110 and Al103; H135 is bonded to O124; Ge155 is bonded to O114, C156, C168 and C164.", "eV": {"r²SCAN+rVV10": -0.72, "HSE06-D3(BJ)": -0.77, "rev-vdW-DF2": -0.62, "RPBE": 0.33}, "agreement": "The slab's 3 methods with dispersion agree on the sign, and span 0.15 eV, or 21% of r²SCAN+rVV10's value. RPBE, without dispersion, has the opposite sign to r²SCAN+rVV10."}, {"quantity": "reaction energy before anything leaves", "definition": "The energy of the path's end less that of the reactants apart.", "eV": {"r²SCAN+rVV10": 0.48, "HSE06-D3(BJ)": 0.44, "rev-vdW-DF2": 0.48, "RPBE": 1.66}, "agreement": "The slab's 3 methods with dispersion agree on the sign, and span 0.04 eV, or 8% of r²SCAN+rVV10's value. RPBE, without dispersion, has the same sign as r²SCAN+rVV10."}, {"quantity": "desorption energy of what leaves", "definition": "The energy of the products apart less that of the path's end. It includes the surface's relaxation afterwards, and no barrier to it was searched for.", "eV": {"r²SCAN+rVV10": 0.23, "HSE06-D3(BJ)": 0.25, "rev-vdW-DF2": 0.2, "RPBE": -0.14}, "agreement": "The slab's 3 methods with dispersion agree on the sign, and span 0.05 eV, or 22% of r²SCAN+rVV10's value. RPBE, without dispersion, has the opposite sign to r²SCAN+rVV10.", "zero_point_term_to_add_eV": {"r²SCAN+rVV10": -0.03}}], "notes": ["No rate is given, since the barrier or the vibrations that were calculated don't support one.", "HSE06-D3(BJ)'s exact exchange is on VASP's coarser grid (PRECFOCK = Fast). "], "states": {"about": "All of these are r²SCAN+rVV10's, unless a key names another method. An atom's number is its place in the cell, and a bonded neighbour is any atom within about 1.3 times the sum of the covalent radii, which at a saddle can be a mere contact. Energies count from the surface before the step, with any arriving gas far away. An imaginary wavenumber is from DFT's curvature along a direction that the optimiser's model gave, so its size is roughly a lower limit. Stiff vibrations are the harmonic ones above 1300 cm⁻¹, of the atoms around the reacting bonds alone. A slab's gap and edges are those of the whole thin slab at its k-points, surface states and underside included, so they aren't the material's own. Where a molecule has no bound empty level, its LUMO is a state of its box. The dipole is the whole cell's, and is positive where its positive end is on top. Bader's charges are from VASP's smooth valence density, in basins that critic2 found, and in tests lay up to 0.23 e from those of our DFT code (about 6% of Si's, and 10% of H's). ", "in_order": [{"state": "the surface before the step", "is": "a minimum", "lengths_Å": {"O114–H135": 0.96}, "stiff_vibrations_per_cm": [3584, 3807], "bonded_neighbours_Å": {"O114": "H135 0.96, Al110 1.83, Al100 1.94", "O128": "H151 0.97, Al109 1.82, Al100 1.92", "H135": "O114 0.96"}, "bader_charges_e": {"O114": -1.45, "O128": -1.53, "H135": 0.61}, "gap_eV": {"r²SCAN+rVV10": 4.97, "HSE06-D3(BJ)": 5.66}, "band_edges_from_the_vacuum_eV": {"r²SCAN+rVV10": {"highest_filled": -5.57, "lowest_empty": -0.6}, "HSE06-D3(BJ)": {"highest_filled": -6.32, "lowest_empty": -0.67}}, "dipole_e_Å": 0.85}, {"state": "the arriving gas", "is": "a molecule of GeC₄H₁₂", "lengths_Å": {"Ge155–C156": 1.95}, "stiff_vibrations_per_cm": [1452, 1455, 3026, 3114, 3116], "bonded_neighbours_Å": {"Ge155": "C164 1.95, C160 1.95, C156 1.95, C168 1.95", "C156": "H159 1.09, H158 1.09, H157 1.09, Ge155 1.95"}, "bader_charges_e": {"Ge155": 1.55, "C156": -0.32}, "homo_lumo_gap_eV": {"r²SCAN+rVV10": 6.79, "HSE06-D3(BJ)": 7.06}}, {"state": "the adsorbed complex", "is": "a minimum off the path, the lowest that was found with the gas whole, which may lie at another site", "energy_eV": -0.46, "lengths_Å": {"Ge155–C156": 1.96, "H165–H143": 2.01, "H169–O131": 2.38}, "stiff_vibrations_per_cm": [1450, 1458, 3022, 3111, 3112, 3572, 3810], "bonded_neighbours_Å": {"O131": "H154 0.97, Al112 1.82, Al103 1.92", "H143": "O123 0.96", "Ge155": "C160 1.95, C168 1.96, C164 1.96, C156 1.96", "C156": "H158 1.09, H157 1.09, H159 1.09, Ge155 1.96", "H165": "C164 1.09", "H169": "C168 1.09"}, "bader_charges_e": {"O131": -1.52, "H143": 0.64, "Ge155": 1.54, "C156": -0.33, "H165": 0.07, "H169": 0.08, "sum over the atoms from the gas": 0.0}, "gap_eV": {"r²SCAN+rVV10": 4.88, "HSE06-D3(BJ)": 5.52}, "dipole_e_Å": 0.84}, {"state": "the path's start", "is": "a minimum", "energy_eV": -0.33, "lengths_Å": {"H135–C156": 2.58, "Ge155–O128": 4.34, "O114–H135": 0.96, "Ge155–C156": 1.96}}, {"state": "the saddle", "is": "a saddle", "energy_eV": 2.03, "lengths_Å": {"H135–C156": 1.84, "Ge155–O128": 1.96, "O114–H135": 0.99, "Ge155–C156": 2.57}, "angles_deg": {"O114–H135–C156": 161, "Ge155–C156–H135": 76, "C156–Ge155–O128": 99}, "stiff_vibrations_per_cm": [1433, 1460, 2943, 3014, 3046, 3091, 3318], "bonded_neighbours_Å": {"O114": "H135 0.99, Al110 1.78, Al100 1.85", "O128": "H151 0.99, Al109 1.92, Al100 2.32, Ge155 1.96", "H135": "O114 0.99", "Ge155": "O128 1.96, C164 1.97, C168 1.97, C160 2.04", "C156": "H159 1.10, H157 1.10, H158 1.10"}, "bader_charges_e": {"O114": -1.53, "O128": -1.44, "H135": 0.65, "Ge155": 1.71, "C156": -0.35}, "gap_eV": {"r²SCAN+rVV10": 3.37, "HSE06-D3(BJ)": 3.79}, "dipole_e_Å": 0.44, "other_bonds_since_the_reactants": "Al100–O128 parted"}, {"state": "the path's end", "is": "a minimum", "energy_eV": 0.48, "lengths_Å": {"H135–C156": 1.09, "Ge155–O128": 1.86, "O114–H135": 2.42, "Ge155–C156": 4.4}, "bonded_neighbours_Å": {"O114": "Al110 1.74, Al100 1.80", "O128": "H151 0.99, Ge155 1.86, Al109 1.91", "H135": "C156 1.09", "Ge155": "O128 1.86, C168 1.94, C164 1.94, C160 1.96", "C156": "H159 1.09, H157 1.09, H158 1.09, H135 1.09"}, "bader_charges_e": {"O114": -1.6, "O128": -1.42, "H135": 0.05, "Ge155": 1.75, "C156": 0.02}, "gap_eV": {"r²SCAN+rVV10": 3.81, "HSE06-D3(BJ)": 4.48}, "dipole_e_Å": 0.96, "other_bonds_since_the_reactants": "Al100–O128 parted"}, {"state": "the surface after the step", "is": "a minimum", "lengths_Å": {"Ge155–O128": 1.86}, "stiff_vibrations_per_cm": [1318, 3251], "bonded_neighbours_Å": {"O114": "Al110 1.74, Al100 1.80", "O128": "H151 0.99, Ge155 1.86, Al109 1.91", "Ge155": "O128 1.86, C164 1.93, C168 1.94, C160 1.96"}, "bader_charges_e": {"O114": -1.6, "O128": -1.42, "Ge155": 1.74}, "gap_eV": {"r²SCAN+rVV10": 3.8, "HSE06-D3(BJ)": 4.46}, "band_edges_from_the_vacuum_eV": {"r²SCAN+rVV10": {"highest_filled": -4.36, "lowest_empty": -0.56}, "HSE06-D3(BJ)": {"highest_filled": -5.16, "lowest_empty": -0.7}}, "dipole_e_Å": 0.97, "other_bonds_since_the_reactants": "Al100–O128 parted"}, {"state": "the leaving gas", "is": "a molecule of CH₄", "lengths_Å": {"H135–C156": 1.09}, "bonded_neighbours_Å": {"H135": "C156 1.09", "C156": "H135 1.09, H158 1.09, H157 1.09, H159 1.09"}, "bader_charges_e": {"H135": -0.01, "C156": 0.14}, "homo_lumo_gap_eV": {"r²SCAN+rVV10": 9.68, "HSE06-D3(BJ)": 10.15}}]}, "structures": {"about": "Positions in Å of the reacting groups and the atoms that hold them, with the vacuum along +z. The slab is periodic in its plane, so two bonded atoms may be printed a cell apart. The minima and saddles are r²SCAN+rVV10's.", "the path's start": "Al100 1.80 5.19 11.38; Al109 3.57 3.13 11.71; Al110 2.67 7.80 11.71; O114 1.54 6.67 12.58; O128 3.16 4.66 12.61; H135 1.89 6.41 13.44; H151 3.91 5.28 12.65; Ge155 3.21 4.93 16.94; C156 2.04 6.18 16.01; H157 1.32 5.65 15.38; H158 2.62 6.87 15.38; H159 1.47 6.79 16.73; C160 4.27 3.93 15.64; H161 4.96 3.25 16.15; H162 3.61 3.38 14.98; H163 4.84 4.63 15.03; C164 4.38 5.93 18.13; H165 3.80 6.52 18.85; H166 5.02 6.61 17.56; H167 5.03 5.25 18.70; C168 2.12 3.68 17.97; H169 1.46 3.11 17.31; H170 1.50 4.21 18.70; H171 2.75 2.97 18.51", "the saddle": "Al100 1.72 5.22 11.33; Al109 3.60 3.10 11.72; Al110 2.69 7.78 11.73; O114 1.58 6.62 12.52; O128 3.30 4.59 12.90; H135 1.55 6.35 13.48; H151 4.05 5.22 12.76; Ge155 3.11 4.50 14.85; C156 0.90 5.79 15.10; H157 -0.10 5.35 15.00; H158 0.75 6.88 14.98; H159 1.17 5.67 16.16; C160 4.78 3.45 15.36; H161 4.76 3.50 16.45; H162 4.76 2.38 15.12; H163 5.75 3.86 15.06; C164 3.80 6.20 15.55; H165 3.21 7.05 15.22; H166 4.85 6.30 15.26; H167 3.75 6.15 16.64; C168 1.88 3.08 15.46; H169 1.06 2.95 14.76; H170 1.47 3.39 16.42; H171 2.42 2.14 15.59", "the path's end": "Al100 1.68 5.26 11.33; Al109 3.61 3.10 11.72; Al110 2.60 7.69 11.81; O114 1.58 6.52 12.61; O128 3.40 4.60 12.89; H135 0.65 7.35 14.67; H151 4.02 5.34 12.69; Ge155 3.20 4.62 14.75; C156 0.04 7.58 15.56; H157 -0.86 6.97 15.53; H158 -0.23 8.63 15.58; H159 0.61 7.35 16.47; C160 4.51 3.37 15.48; H161 4.42 3.42 16.57; H162 4.33 2.33 15.19; H163 5.54 3.64 15.23; C164 3.65 6.39 15.39; H165 3.00 7.13 14.92; H166 4.71 6.61 15.20; H167 3.49 6.40 16.47; C168 1.46 4.03 15.35; H169 1.13 3.15 14.81; H170 0.71 4.82 15.26; H171 1.58 3.79 16.41"}, "run_times": ["search for the step's paths with the learned potential PET-MAD and D3(BJ) (171 atoms): 15,468 s on 16 vCPUs (AMD EPYC).", "first guesses at the step's saddles with the learned potential PET-MAD and D3(BJ) (171 atoms): 704 s on 16 vCPUs (AMD EPYC).", "searches for saddles and their ends with a learned potential, and not DFT, 3 runs (171 atoms): 30 to 533 s each on one shared H100.", "turning groups about their bonds, with no energies: 3 s on 4 vCPUs (Intel Xeon).", "relaxations with a learned potential, and not DFT, 2 runs (166 to 171 atoms): 28 to 43 s each on one shared H100.", "checks of the proposed structures with the learned potential PET-MAD and D3(BJ), 2 runs (171 atoms): 46 to 257 s each on 8 vCPUs (AMD EPYC).", "r²SCAN+rVV10 relaxation in VASP, with the learned potential PET-MAD choosing the steps, 10 runs (154 to 171 atoms): 348 to 1,905 s each on 32 vCPUs (AMD EPYC, Intel Xeon).", "r²SCAN+rVV10 single point in VASP, after a rough start in RPBE, 13 runs (154 to 171 atoms): 256 to 709 s each on 32 vCPUs (AMD EPYC, Intel Xeon).", "r²SCAN+rVV10 relaxation of a molecule in VASP, with the learned potential PET-MAD choosing the steps, 3 runs (5 to 17 atoms): 102 to 3,203 s each on 8 vCPUs (AMD EPYC, Intel Xeon).", "r²SCAN+rVV10 single point of a molecule in VASP, after a rough start in RPBE, 3 runs (5 to 17 atoms): 78 to 171 s each on 8 vCPUs (AMD EPYC, Intel Xeon).", "r²SCAN+rVV10 search for saddles and their ends in VASP, with the learned potential PET-MAD choosing the steps (171 atoms): 20,523 s on 32 vCPUs (AMD EPYC).", "search for the lowest product with the learned potential PET-MAD and D3(BJ) (171 atoms): 497 s on 16 vCPUs (Intel Xeon).", "rev-vdW-DF2 single point in VASP, after a rough start in RPBE, 6 runs (154 to 171 atoms): 246 to 407 s each on 16 vCPUs (AMD EPYC, Intel Xeon).", "RPBE single point in VASP, after a rough start in RPBE, 6 runs (154 to 171 atoms): 216 to 345 s each on 16 vCPUs (AMD EPYC).", "HSE06-D3(BJ) single point in VASP, after a rough start in RPBE, 6 runs (154 to 171 atoms): 743 to 948 s each on 32 vCPUs (AMD EPYC, Intel Xeon).", "rev-vdW-DF2 single point of a molecule in VASP, after a rough start in RPBE, 2 runs (5 to 17 atoms): 24 to 101 s each on 8 vCPUs (Intel Xeon).", "RPBE single point of a molecule in VASP, after a rough start in RPBE, 2 runs (5 to 17 atoms): 14 to 49 s each on 8 vCPUs (AMD EPYC, Intel Xeon).", "HSE06-D3(BJ) single point of a molecule in VASP, after a rough start in RPBE, 2 runs (5 to 17 atoms): 20 to 70 s each on 8 vCPUs (AMD EPYC, Intel Xeon).", "r²SCAN+rVV10 force constants by finite differences in VASP, 5 runs (154 to 171 atoms): 7,240 to 12,861 s each on 32 vCPUs (AMD EPYC, Intel Xeon).", "r²SCAN+rVV10 force constants by finite differences in VASP, 2 runs (5 to 17 atoms): 508 to 2,753 s each on 8 vCPUs (Intel Xeon)."]}